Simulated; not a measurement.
{"material": "amorphous SiO₂/largely crystalline HfO₂ with an oxide layer of 75% Li and 25% Y", "family": "dipole layers between amorphous silica and largely crystalline hafnia", "design": {"dopant": "Y", "codopant": "Li", "share": 75}, "added_cations_1e14_per_cm2": {"Li": 5.44, "Y": 1.81}, "method": "Learned potentials made this structure. NEP89 quenched the two films, and PET-MAD relaxed them, and then, with every mass set to 25 u, melted the middle of the stack at 5000 K, held it at 3200 K for 4.5 ps, cooled it to 1400 K in 9 ps and then to 100 K, and relaxed it. r²SCAN at 500 eV (PAW, Γ point, dipole correction) then relaxed it for up to 12 steps, towards 0.12 eV/Å. Atoms tagged 0 stayed where the potentials put them, and those tagged 2 moved as one body. The undoped stacks' and crystalline oxides' values were calculated beforehand in the DFT code, with the same PAW files. A threshold shift is the vacuum step of a blank, which is the same stack with a layer of HfO₂, less this stack's.", "check_against_measurements": "This method missed its check: for six elements, differences between mean shifts were 0.32 V off, where 0.25 was allowed and predicting no change gives 0.44. That supports a large change's direction, and not its size. The other quantities are unchecked. No measured shift was compared for Li. Measured with Y alone, in other stacks: −0.14 V for 0.1 nm of its oxide, and −0.22 V for 0.7 nm (Zheng et al., IEEE Transactions on Electron Devices, 2022).", "limits": "There is no silicon channel, gate metal or fixed charge, and the layer was put at the interface by hand. The potentials have no explicit long-range electrostatics. PET-MAD's energies favour large dipoles more than r²SCAN's do, so it probably exaggerates differences between layers. The slab's free faces can set its gap. The melt's height is fixed by an assumed volume for each oxide, which the added thickness mostly repeats.", "note": "This is one small glass. Its step scatters from glass to glass by 0.6 to 1.2 V, depending on the layer, so only the mean of many is a prediction. A state's shares are as the DFT code divides it among the atoms, and another division would give other shares.", "zero_of_the_shifts": "The blank only adds HfO₂ to HfO₂, which should shift nothing, yet its vacuum step lies 0.26 ± 0.05 V from that of the stack with no layer, for an unknown cause. So the zero of these shifts is unsure by about that much, and those from the blank were mostly more negative than the measured ones.", "threshold_shift_of_all_cells_V": {"mean": -0.751, "standard_error": 0.082, "cells": 127, "mean_from_the_stack_with_no_layer": -0.49}, "r2SCAN": {"vacuum_step_hafnia_less_silica_eV": -2.353, "slab_gap_eV": 2.749, "highest_filled_state_shares": {"O": 0.93, "Si": 0.05, "Hf": 0.0, "Li": 0.03, "Y": 0.0}, "lowest_empty_state_shares": {"O": 0.42, "Si": 0.0, "Hf": 0.58, "Li": 0.0, "Y": 0.0}, "threshold_shift_V": 0.761, "largest_force_left_eV_per_angstrom": 0.096, "dopants": {"Li": {"effective_coordination_number": 2.66, "oxygen_bond_angstrom": 1.963, "share_of_its_oxygens_on_Si": 0.73, "share_of_its_oxygens_on_Hf": 0.4}, "Y": {"effective_coordination_number": 4.68, "oxygen_bond_angstrom": 2.239, "share_of_its_oxygens_on_Si": 0.56, "share_of_its_oxygens_on_Hf": 0.78}}, "Si_O_Si_bridges": 39, "oxygens_on_one_Si": 18, "O_O_bonds": 0}, "structure_from_the_learned_potentials": {"cell_angstrom": [10.5, 10.5, 28.0], "elements": "O O O Si O Si O Si O O O Si Si O Si O Si O O Si O O O Si Si O O O Si Si O Si O Si O Si O Si O Si O O Si O Si O O O O Si O O O O O O O O O O Si O Si O Si O O O O O Si O O O O O Hf O Hf Hf Hf Hf O O O O Hf O O Hf O O Hf O O Hf O O Hf O O O Hf O O O O Hf O Hf Hf O O O Hf O Hf O Hf O Hf O O Hf O O O O O O O O O O Hf Hf O Hf O Hf O O Hf O O Li O Li Y Y O O Li Li Li O O Li", "tags": "00010110010111000001011011011100011010101001101101001010110000110101000111112111221121212222221222112111212122122211121211122221211211212212211211111111111111", "positions_angstrom": [[5.747, 2.725, 7.697], [1.735, 3.892, 5.728], [0.318, 4.396, 7.875], [5.845, 3.453, 9.171], [6.294, 5.914, 7.557], [7.454, 4.686, 14.89], [1.606, 3.782, 10.118], [0.259, 4.372, 6.248], [9.318, 0.576, 5.467], [8.243, 9.53, 14.847], [5.131, 6.697, 5.461], [9.631, 9.77, 10.741], [0.626, 4.95, 9.427], [0.894, 2.212, 12.28], [8.843, 1.992, 6.127], [10.344, 5.91, 5.844], [7.461, 5.685, 8.659], [9.013, 8.357, 6.107], [1.593, 8.544, 7.831], [7.014, 8.472, 9.695], [6.5, 4.325, 5.506], [7.138, 9.052, 8.256], [10.144, 10.234, 12.204], [5.953, 2.95, 6.108], [1.5, 8.06, 9.367], [5.481, 8.818, 10.28], [3.918, 0.04, 8.694], [9.804, 4.878, 10.331], [2.422, 5.206, 13.94], [4.083, 9.622, 10.06], [9.634, 3.344, 5.637], [9.035, 6.769, 6.309], [1.346, 0.962, 8.499], [1.965, 3.317, 11.626], [8.728, 5.492, 14.196], [6.416, 5.857, 5.928], [0.21, 8.739, 10.109], [2.049, 9.017, 6.348], [5.708, 2.232, 10.282], [10.226, 0.905, 8.53], [7.126, 6.786, 9.847], [4.352, 7.884, 7.8], [3.193, 3.701, 6.456], [1.354, 6.428, 9.417], [7.361, 8.516, 15.724], [0.735, 9.336, 5.491], [2.825, 8.586, 10.176], [3.844, 8.554, 16.57], [9.304, 1.963, 7.696], [4.734, 1.705, 11.503], [8.743, 6.346, 7.881], [9.842, 10.011, 7.803], [1.862, 4.708, 12.513], [4.4, 3.028, 5.543], [8.158, 9.103, 10.759], [3.531, 5.275, 6.938], [4.979, 4.678, 9.559], [6.0, 5.429, 15.034], [7.236, 1.981, 5.792], [2.794, 10.474, 6.456], [9.833, 9.723, 6.203], [7.792, 6.409, 5.353], [0.233, 0.961, 13.112], [9.517, 1.235, 14.18], [3.943, 6.858, 6.564], [9.642, 0.784, 10.019], [7.516, 4.09, 8.976], [3.312, 6.575, 14.009], [2.828, 7.73, 5.75], [3.059, 2.506, 7.579], [2.815, 0.906, 7.808], [4.029, 0.259, 11.225], [2.184, 4.329, 18.788], [8.764, 5.693, 18.657], [5.994, 8.172, 14.973], [3.404, 6.041, 17.014], [0.497, 5.565, 22.216], [5.251, 1.294, 15.647], [7.596, 3.966, 18.282], [10.217, 10.002, 15.513], [2.248, 8.23, 21.112], [7.496, 5.566, 22.216], [9.375, 3.258, 19.031], [0.105, 7.92, 15.564], [7.498, 6.818, 20.633], [5.706, 3.329, 19.055], [9.246, 8.229, 21.114], [7.344, 1.984, 17.578], [7.495, 4.094, 20.829], [5.744, 2.978, 21.118], [0.496, 9.345, 20.829], [9.245, 4.418, 22.644], [7.498, 0.314, 22.222], [7.494, 1.568, 20.641], [0.15, 4.258, 16.989], [0.497, 0.313, 22.223], [5.751, 9.667, 22.644], [2.246, 4.416, 22.646], [2.167, 3.963, 16.495], [9.396, 0.354, 17.129], [7.499, 9.347, 20.825], [5.702, 8.077, 19.049], [7.493, 7.274, 18.422], [8.106, 7.183, 16.365], [5.741, 1.61, 22.595], [4.082, 3.484, 17.231], [2.245, 6.858, 22.584], [0.199, 5.003, 18.883], [5.746, 6.861, 22.586], [3.995, 5.566, 22.214], [4.267, 4.905, 18.628], [3.993, 4.093, 20.826], [9.244, 9.665, 22.647], [9.248, 1.608, 22.595], [4.242, 9.378, 18.471], [3.27, 4.033, 14.685], [9.866, 5.993, 15.915], [2.244, 1.606, 22.597], [1.848, 7.926, 17.044], [5.744, 4.42, 22.64], [5.261, 1.786, 17.596], [0.527, 6.605, 17.704], [3.605, 0.613, 17.725], [2.244, 2.976, 21.121], [0.496, 6.818, 20.631], [3.997, 6.818, 20.631], [2.249, 9.664, 22.642], [1.18, 5.381, 15.008], [9.249, 6.859, 22.588], [8.854, 8.664, 18.987], [1.428, 9.804, 16.618], [0.496, 1.566, 20.639], [6.135, 5.618, 18.144], [5.856, 0.228, 18.811], [9.244, 2.978, 21.12], [4.631, 6.789, 15.459], [3.993, 1.567, 20.639], [5.749, 8.23, 21.112], [7.116, 3.278, 14.231], [3.999, 0.313, 22.222], [4.001, 9.346, 20.828], [1.672, 2.139, 16.25], [7.902, 0.045, 18.48], [0.496, 4.093, 20.829], [1.269, 0.202, 14.138], [5.048, 3.223, 14.178], [2.469, 8.412, 18.907], [9.037, 3.309, 9.567], [7.119, 1.17, 14.31], [2.959, 0.543, 15.62], [7.042, 9.23, 17.165], [3.465, 2.733, 11.756], [5.552, 9.226, 7.44], [9.341, 5.342, 12.069], [10.285, 2.181, 17.284], [8.104, 4.493, 16.39], [5.574, 1.582, 12.864], [4.792, 6.465, 9.154]]}, "structure_after_r2SCAN": {"cell_angstrom": [10.5, 10.5, 28.0], "elements": "O O O Si O Si O Si O O O Si Si O Si O Si O O Si O O O Si Si O O O Si Si O Si O Si O Si O Si O Si O O Si O Si O O O O Si O O O O O O O O O O Si O Si O Si O O O O O Si O O O O O Hf O Hf Hf Hf Hf O O O O Hf O O Hf O O Hf O O Hf O O Hf O O O Hf O O O O Hf O Hf Hf O O O Hf O Hf O Hf O Hf O O Hf O O O O O O O O O O Hf Hf O Hf O Hf O O Hf O O Li O Li Y Y O O Li Li Li O O Li", "tags": "00010110010111000001011011011100011010101001101101001010110000110101000111112111221121212222221222112111212122122211121211122221211211212212211211111111111111", "positions_angstrom": [[5.747, 2.725, 7.697], [1.735, 3.892, 5.728], [0.318, 4.396, 7.875], [5.89, 3.444, 9.163], [6.294, 5.914, 7.557], [7.74, 4.823, 14.593], [1.765, 3.828, 9.951], [0.259, 4.372, 6.248], [9.318, 0.576, 5.467], [8.533, 9.681, 14.578], [5.131, 6.697, 5.461], [9.66, 9.776, 10.737], [0.701, 4.967, 9.386], [1.044, 2.316, 12.065], [8.843, 1.992, 6.127], [10.344, 5.91, 5.844], [7.461, 5.685, 8.659], [9.013, 8.357, 6.107], [1.593, 8.544, 7.831], [7.047, 8.463, 9.713], [6.5, 4.325, 5.506], [7.18, 9.042, 8.28], [10.244, 10.299, 12.161], [5.953, 2.95, 6.108], [1.521, 8.074, 9.364], [5.5, 8.787, 10.269], [3.918, 0.04, 8.694], [9.9, 4.855, 10.306], [2.721, 5.384, 13.65], [4.114, 9.609, 10.044], [9.634, 3.344, 5.637], [9.035, 6.769, 6.309], [1.346, 0.962, 8.499], [2.148, 3.392, 11.448], [9.003, 5.639, 13.908], [6.416, 5.857, 5.928], [0.225, 8.731, 10.113], [2.049, 9.017, 6.348], [5.817, 2.175, 10.207], [10.226, 0.905, 8.53], [7.158, 6.776, 9.864], [4.352, 7.884, 7.8], [3.193, 3.701, 6.456], [1.401, 6.448, 9.394], [7.648, 8.66, 15.428], [0.735, 9.336, 5.491], [2.836, 8.602, 10.186], [4.133, 8.713, 16.267], [9.304, 1.963, 7.696], [4.849, 1.684, 11.428], [8.743, 6.346, 7.881], [9.842, 10.011, 7.803], [2.119, 4.812, 12.278], [4.4, 3.028, 5.543], [8.187, 9.102, 10.792], [3.531, 5.275, 6.938], [5.021, 4.655, 9.603], [6.292, 5.567, 14.738], [7.236, 1.981, 5.792], [2.794, 10.474, 6.456], [9.833, 9.723, 6.203], [7.792, 6.409, 5.353], [0.433, 1.085, 12.929], [9.795, 1.426, 14.055], [3.943, 6.858, 6.564], [9.632, 0.78, 10.009], [7.516, 4.09, 8.976], [3.594, 6.764, 13.685], [2.828, 7.73, 5.75], [3.059, 2.506, 7.579], [2.815, 0.906, 7.808], [4.114, 0.245, 11.215], [2.494, 4.51, 18.502], [9.075, 5.85, 18.339], [6.283, 8.307, 14.686], [3.727, 6.2, 16.724], [0.813, 5.751, 21.913], [5.541, 1.424, 15.451], [7.905, 4.111, 17.976], [10.507, 10.13, 15.254], [2.564, 8.415, 20.808], [7.812, 5.752, 21.913], [9.682, 3.42, 18.732], [0.415, 8.06, 15.272], [7.814, 7.004, 20.33], [6.021, 3.511, 18.767], [9.562, 8.415, 20.811], [7.622, 2.129, 17.281], [7.811, 4.28, 20.526], [6.06, 3.164, 20.815], [0.812, 9.53, 20.526], [9.561, 4.604, 22.34], [7.814, 0.499, 21.919], [7.81, 1.753, 20.338], [0.455, 4.422, 16.69], [0.813, 0.498, 21.92], [6.067, 9.852, 22.341], [2.563, 4.602, 22.343], [2.475, 4.126, 16.195], [9.687, 0.494, 16.869], [7.815, 9.533, 20.522], [6.02, 8.241, 18.759], [7.795, 7.417, 18.112], [8.413, 7.339, 16.061], [6.058, 1.796, 22.292], [4.369, 3.635, 16.968], [2.561, 7.044, 22.281], [0.508, 5.16, 18.572], [6.062, 7.047, 22.283], [4.311, 5.751, 21.911], [4.576, 5.079, 18.322], [4.309, 4.278, 20.523], [9.56, 9.85, 22.344], [9.564, 1.794, 22.292], [4.552, 9.524, 18.161], [3.61, 4.255, 14.42], [10.181, 6.148, 15.607], [2.56, 1.792, 22.294], [2.148, 8.086, 16.757], [6.06, 4.606, 22.337], [5.526, 1.94, 17.368], [0.838, 6.759, 17.406], [3.881, 0.755, 17.459], [2.56, 3.161, 20.818], [0.812, 7.003, 20.328], [4.313, 7.004, 20.328], [2.565, 9.849, 22.339], [1.492, 5.552, 14.729], [9.565, 7.045, 22.285], [9.151, 8.818, 18.691], [1.712, 9.958, 16.358], [0.812, 1.751, 20.336], [6.44, 5.791, 17.828], [6.15, 0.377, 18.549], [9.56, 3.163, 20.817], [4.921, 6.927, 15.135], [4.31, 1.752, 20.336], [6.065, 8.415, 20.809], [7.392, 3.433, 13.89], [4.315, 0.499, 21.919], [4.317, 9.531, 20.525], [1.995, 2.309, 15.939], [8.19, 0.19, 18.188], [0.812, 4.278, 20.526], [1.534, 0.332, 13.888], [5.336, 3.418, 13.859], [2.78, 8.571, 18.617], [9.12, 3.366, 9.404], [7.373, 1.325, 14.14], [3.263, 0.678, 15.336], [7.323, 9.378, 16.871], [3.612, 2.746, 11.636], [5.609, 9.178, 7.444], [9.356, 5.5, 11.935], [10.587, 2.351, 16.885], [8.388, 4.614, 16.088], [5.71, 1.611, 12.778], [4.793, 6.437, 9.142]]}, "run_times": ["melt and quench of 2 cells with the learned potential PET-MAD, 64 runs (158 atoms): 1,985 to 5,179 s each on 4 vCPUs (AMD EPYC, Intel Xeon).", "r²SCAN relaxation, 127 runs (158 atoms): 90 to 595 s each on 16 vCPUs (AMD EPYC, Intel Xeon).", "HSE06 single point, 4 runs (158 atoms): 403 to 1,016 s each on 16 vCPUs (AMD EPYC, Intel Xeon)."]}